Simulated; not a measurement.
{"formula": "V3Fe2Al2", "space_group": "R-3m", "property": "altermagnetism and spin splitting", "method": {"name": "r²SCAN", "program": "dft", "known_error": "Its classing of a given order agreed with a second analysis for all 137 antiferromagnets in our tests, so it is as sure as the calculated order and structure."}, "notes": ["The remaining notes are on the crystal's structure and ground state.", "r²SCAN puts the magnetic metals Cr, Fe and Co too low in energy beside many of their compounds, so one that has been made can seem unstable, most of all where that element is among its competing phases.", "r²SCAN can give a metal moments that are too large, or that the real one lacks, and can choose the wrong order."], "structure": {"cell": {"a": 4.182, "c": 17.776}, "sites": [["V", "3a", 0, 0, 0], ["V", "6c", 0, 0, 0.1504], ["Fe", "6c", 0, 0, 0.284], ["Al", "6c", 0, 0, 0.4236]], "relaxed_in": "r²SCAN", "starting_structure": "a calculated one from the Alexandria database"}, "values": {"is_altermagnet": false, "largest_spin_moment_within_a_sphere_μB": 1.65}, "ground_state": {"method": "r²SCAN", "program": "dft", "energy_above_hull_meV_per_atom": 32, "magnetic_order": "antiferromagnetic"}, "notes_on_the_results": {"notes": ["In the calculated order, spins are opposed in all of the Fe–V2 pairs at 2.37 Å and in all of the V2–V2 pairs at 2.48 Å. An element's sites are numbered as they come in the structure. The real crystal's pattern can be another.", "It isn't an altermagnet, since a translation takes one spin's atoms to the other's, which makes the two spins' bands the same at every k-point. None of the orders that were searched is one."]}}